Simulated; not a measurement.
{"formula": "Ba4Ru3NbO12", "space_group": "R-3m", "property": "electric field gradients and quadrupole couplings", "method": {"name": "r²SCAN", "program": "dft", "known_error": "In our tests on 74 crystals, none a known magnet or with a U, 83 quadrupole couplings lay typically 10% from the measured ones, but small ones can be far off, and in four salts with nearly degenerate d orbitals Fe's Mössbauer splittings were mostly 1.6 to 3 times too large."}, "notes": ["The gradients are for atoms at rest. Vzz is the tensor's principal value of largest size. A coupling is the size of eQVzz/h, for the isotope's tabulated quadrupole moment Q (Stone, IAEA, INDC(NDS)-0833, 2021). A site's number counts its element's sites in the structure's order.", "The remaining notes are on the crystal's structure and ground state.", "Without a U, r²SCAN can turn an insulating oxide or halide with moments into a metal.", "r²SCAN can give a metal moments that are too large, or that the real one lacks, and can choose the wrong order."], "caution": "The crystal's structure or ground state is in some doubt; see the notes after the results.", "structure": {"cell": {"a": 5.767, "c": 28.645}, "sites": [["Ba", "6c", 0, 0, 0.2139], ["Ba", "6c", 0, 0, 0.3708], ["Ru", "3a", 0, 0, 0], ["Ru", "6c", 0, 0, 0.088], ["Nb", "3b", 0, 0, 0.5], ["O", "18h", 0.1564, 0.8436, 0.9556], ["O", "18h", 0.1643, 0.8357, 0.5394]], "relaxed_in": "r²SCAN", "starting_structure": "a calculated one from the Open Quantum Materials Database"}, "values": {"sites": {"Ba1": {"Vzz_1e21_V_per_m2": 1.01, "asymmetry": 0.0, "isotope": "137Ba", "quadrupole_coupling_size_MHz": 5.77, "highest_NQR_line_MHz": 2.89}, "Ba2": {"Vzz_1e21_V_per_m2": 5.9, "asymmetry": 0.0, "isotope": "137Ba", "quadrupole_coupling_size_MHz": 33.6, "highest_NQR_line_MHz": 16.8}, "Ru1": {"Vzz_1e21_V_per_m2": 10.2, "asymmetry": 0.0, "isotope": "101Ru", "quadrupole_coupling_size_MHz": 113, "highest_NQR_line_MHz": 34.0}, "Ru2": {"Vzz_1e21_V_per_m2": -3.03, "asymmetry": 0.0, "isotope": "101Ru", "quadrupole_coupling_size_MHz": 33.7, "highest_NQR_line_MHz": 10.1}, "Nb": {"Vzz_1e21_V_per_m2": 2.32, "asymmetry": 0.0, "Vzz_axis": "along c", "isotope": "93Nb", "quadrupole_coupling_size_MHz": 18.0, "highest_NQR_line_MHz": 2.99}, "O1": {"Vzz_1e21_V_per_m2": -6.5, "asymmetry": 0.4, "isotope": "17O", "quadrupole_coupling_size_MHz": 4.03, "highest_NQR_line_MHz": 1.17}, "O2": {"Vzz_1e21_V_per_m2": 5.22, "asymmetry": 0.1, "isotope": "17O", "quadrupole_coupling_size_MHz": 3.23, "highest_NQR_line_MHz": 0.966}}}, "ground_state": {"method": "r²SCAN", "program": "dft", "energy_above_hull_meV_per_atom": 0, "magnetic_order": "antiferromagnetic"}, "notes_on_the_results": {"notes": ["By Löwdin's projections, Nb's d orbitals hold 3.18 electrons, and dxy + dx²−y² − (dxz + dyz)/2 − dz² is +0.03, with z along the axis of Vzz. These counts move charge from anions to cations, so they compare only between sites with like neighbours, and to about 0.03 electron. A positive imbalance makes Vzz more positive, but uneven p orbitals, which aren't counted, often outweigh it.", "At Ba1, Ba2, Ru1, Ru2, O1 and O2, a coarser mesh of k-points may change the gradient by up to a quarter, or by 0.04 × 10²¹ V/m² where it is small.", "The gradients are those of the magnetic state, whose order, uneven filling of the orbitals or slight distortion can give a site a gradient or an asymmetry that the structure's symmetry forbids. Where it makes a site's atoms differ, the largest is given. Vzz runs from +0.29 to +1.01 at Ba1, from +4.64 to +5.90 at Ba2, from −3.03 to +2.47 at Ru2 and from −6.50 to −5.27 at O1. An NQR line leaves out the hyperfine field of that order, which would split it.", "The remaining notes are on the crystal's structure and ground state.", "The Ru ions lie on a symmetry axis and, by a rough count from the net moment, may have their d level partly filled. Uniform strains that split it led to no clearly lower state, but no run started from a Jahn–Teller distortion that alternates from ion to ion. So r²SCAN could have missed a gap that needs such a distortion, or an order of the orbitals or charges.", "In its magnetic order, a distortion shifts atoms by up to 0.02 Å, which is averaged out in the structure that is given.", "The ground state leaves out spin–orbit coupling, which is strong on Ru, and can change or remove the moments, and with them the order and any gap."]}, "run_times": {"this_property": ["r²SCAN single point with electric field gradients, 2 runs (40 atoms, spin-polarised): 1.9 min (98 k-points) and 2.6 min (196 k-points) on 16 vCPUs (AMD EPYC).", "r²SCAN single point (40 atoms, 196 k-points, spin-polarised): 3.1 min on 16 vCPUs (AMD EPYC).", "Together these used 2.0 vCPU-hours."]}}